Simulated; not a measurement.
{"fragment": "SiH", "formula": "SiH", "face": "tetragonal MoSi₂(112)", "about": "Part of a network of reactions for the thermal atomic layer deposition of MoSi2 on itself. The slab was cut from the crystal at rev-vdW-DF2's lattice (a = 3.215, c = 7.867 Å), and is 8.3 Å thick, with its lowest 57% of atoms held and Si outermost. In rev-vdW-DF2 it had the lowest surface energy of 19 endings of 9 low-index faces that aren't polar, each in its smallest cell, at chemical potentials midway between those of the film's equilibria with its two neighbouring solids. In rev-vdW-DF2's tests of this slab with Cl, CO and an adatom, a finer k-mesh than the energies' moved an energy of adsorption by up to 0.02 eV (1.8%), a wider cell (where the site was the same) by 0.03 eV (2.3%), and more held layers by 0.09 eV (7.4%), where the percentages are of those energies' mean size. Its outer atoms shift off their symmetric places, in patterns that lie within 0.02 eV a cell of one another. The film is taken to be this form of the crystal, though it may grow in another, or be amorphous.", "method": "Plane-wave PAW DFT. rev-vdW-DF2 made the structures and vibrations, from starts that learned potentials proposed, and r²SCAN+rVV10, optB88-vdW and RPBE are single points on those structures. optB88-vdW is close kin to rev-vdW-DF2, so their agreement shows little, and RPBE has no dispersion, so it binds large fragments too weakly. A star marks what is adsorbed. Each fragment is alone in its cell on a clean face, where a film that grows is crowded and rough. Energies are electronic, with no zero-point energy unless they say so. The slab is Mo24Si60, with its lowest 48 atoms held, in a cell of 1.24 nm² by 25 Å, with a dipole correction. Its k-mesh is 2×2 shifted for structures and 3×3 for energies, which are extrapolated from a Gaussian smearing of 0.2 eV. Each energy had a search for lower electronic states. rev-vdW-DF2's also tested for a magnet, and the other methods have spin only where it found one. Free molecules and solids were relaxed in rev-vdW-DF2 too, in cells and meshes of their own, and each method has one cutoff for them and the slab. Atoms count as bonded within 1.22 times the sum of their covalent radii plus 0.1 Å, and hollows of different stacking aren't told apart. Wavenumbers are with the slab held still, so by the reduced mass the stretch of a bond to one of its atoms is too low, by up to about half where that atom is much the lighter.", "search": "The learned potential PET-MAD relaxed 32 starts, which were made by docking it at random sites. It then tried 16 changes to the lowest. Another learned potential relaxed 48 more starts. DFT relaxed 3 of the proposed structures.", "known_errors": ["Against 9 binding energies of H, O and small molecules on Ru, Rh and Ir, derived from measurements, the mean absolute error was 0.33 eV (29% of the mean size) in rev-vdW-DF2, 0.49 (43%) in r²SCAN+rVV10, 0.33 (29%) in optB88-vdW and 0.29 (25%) in RPBE. In rev-vdW-DF2, all of them were too strong. RPBE's error is mostly that of NH₃ and two alkanes, which it binds too weakly or not at all. In rev-vdW-DF2, 7 differences between them of over 0.2 eV (0.61 on average) were 25% off, and 100% had the right sign. So rev-vdW-DF2 missed our pass mark (0.2 eV and 25%, with differences under 50% off and 85% right in sign). Trends between faces are barely tested. No measured case had a halogen, a precursor or a large ligand, or was on Mo or a compound.", "A random 75 early fragments were searched again, about three times as hard and from another seed. In rev-vdW-DF2 that found a state over 0.1 eV lower (3% of a mean formation energy) in 6 of them, by at most 0.8 eV. The larger ones among them had had about 50 to 65 starts on PET-MAD, where later ones have 112."], "formation_energy_eV": {"reaction": "SiH4(g) → SiH* + 1.5 H2(g)", "rev-vdW-DF2": -0.31, "r²SCAN+rVV10": -0.36, "optB88-vdW": -0.14, "RPBE": -0.02, "range": "0.34 eV, 164% of their mean size (0.22 eV without RPBE)", "signs": "too near zero to tell"}, "in_rev-vdW-DF2": {"bonded": "Si to 1 Mo and 4 Si", "bonds_to_the_slab_Å": {"Si1–Si(s)": [2.36, 2.48, 2.54, 2.63], "Si1–Mo(s)": [2.65]}, "own_bonds_Å": {"Si1–H2": 1.5}, "bader_charge_e": -0.03, "bader_charges_e": {"Si1": 0.57, "H2": -0.6}, "work_function_eV": {"clean": 4.58, "with_it": 4.53}, "d_band_centre_of_the_bonded_atoms_when_clean_eV": -0.28, "largest_move_of_a_slab_atom_Å": 0.66, "wavenumbers_cm-1": "195 220 293 473 515 2104", "poses_and_their_eV_above_it_on_the_structures_mesh": [["Si to 1 Mo and 4 Si", 0.0], ["Si to 1 Mo and 2 Si", 0.03]], "structure_Å": "Si1 0.00 0.00 0.55; H2 0.54 -0.16 1.94; Si(s) 0.53 -0.44 -1.82; Mo(s) -0.26 2.00 -1.17; Si(s) 2.14 1.17 -0.43; Si(s) -1.15 -2.03 -0.45; Si(s) -2.20 0.73 0.11"}, "doubts": ["Some of these results are doubtful; see the notes after them."], "notes_on_the_results": {"doubts": ["It moves distant atoms of the slab by up to 0.42 Å, so its energy may include a change of the face itself."]}, "run_times": ["a search for a fragment's poses with the learned potential PET-MAD (86 atoms): 144 s on 16 vCPUs (AMD EPYC).", "relaxations with a learned potential, and not DFT (86 atoms): 7 s on one shared H100.", "rev-vdW-DF2 relaxation of a slab, 4 runs (84 to 86 atoms): 23 to 88 s each on 16 vCPUs (AMD EPYC).", "rev-vdW-DF2 single point on a slab, with a search for lower electronic states, 4 runs (84 to 86 atoms): 16 to 250 s each on 16 vCPUs (AMD EPYC).", "r²SCAN+rVV10 single point on a slab, with a search for lower electronic states, 2 runs (84 to 86 atoms): 92 to 119 s each on 16 vCPUs (AMD EPYC).", "optB88-vdW single point on a slab, with a search for lower electronic states, 2 runs (84 to 86 atoms): 29 to 37 s each on 16 vCPUs (AMD EPYC).", "RPBE single point on a slab, with a search for lower electronic states, 2 runs (84 to 86 atoms): 41 to 43 s each on 16 vCPUs (AMD EPYC).", "rev-vdW-DF2 force constants of an adsorbate by finite differences in the DFT code (86 atoms): 147 s on 16 vCPUs (AMD EPYC)."]}